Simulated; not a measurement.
{"formula": "Zn2FeCr3O8", "space_group": "R-3m", "property": "Raman spectrum", "method": {"name": "harmonic modes at Γ, from force constants by displacements in r²SCAN+U", "program": "The DFT code, with our own scripts for the modes and their symmetries", "known_error": "In our tests on 11 magnets with a gap, ten of them with a U, half of 62 measured Raman lines were met within 1.2%, and nine in ten within 3.8%."}, "notes": ["Only a few kinds of bond are examined in naming a mode's motion, so it may also stretch others.", "The magnetic order has less symmetry than the atoms, and the modes are averaged over its domains, so any splitting that it causes is left out.", "Scattering by magnons is left out.", "The remaining notes are on the crystal's structure and ground state.", "In our tests on oxides, the gap in r²SCAN with a U missed measured ones by 0.5 eV on average, and was about as often too wide as too narrow.", "r²SCAN+U can choose the wrong magnetic order, or give one to a crystal that really has none."], "caution": "The crystal's structure or ground state is in some doubt; see the notes after the results.", "values": {"lines_allowed_by_symmetry": 9, "strongest_line_cm-1": null, "strongest_line_percent_of_area": null, "strongest_line_efficiency_1e-9_per_cm_per_sr": null, "total_efficiency_1e-9_per_cm_per_sr": null, "lines": [{"frequency_cm-1": 178, "symmetry": "A1g", "kinetic_energy_and_motion": "Zn 96%"}, {"frequency_cm-1": 182, "symmetry": "Eg", "kinetic_energy_and_motion": "Zn 95%"}, {"frequency_cm-1": 382, "symmetry": "Eg", "kinetic_energy_and_motion": "O 100%"}, {"frequency_cm-1": 442, "symmetry": "Eg", "kinetic_energy_and_motion": "O 100%; stretches Cr–O"}, {"frequency_cm-1": 494, "symmetry": "A1g", "kinetic_energy_and_motion": "O 97%; stretches Cr–O and Zn–O"}, {"frequency_cm-1": 494, "symmetry": "Eg", "kinetic_energy_and_motion": "O 96%; stretches Cr–O and Zn–O"}, {"frequency_cm-1": 587, "symmetry": "A1g", "kinetic_energy_and_motion": "O 99%"}, {"frequency_cm-1": 599, "symmetry": "Eg", "kinetic_energy_and_motion": "O 99%; stretches Cr–O"}, {"frequency_cm-1": 681, "symmetry": "A1g", "kinetic_energy_and_motion": "O 100%; stretches Zn–O"}], "optical_modes_by_where_symmetry_allows_them": {"Raman": "4A1g + 5Eg", "infrared": "6A2u + 8Eu", "neither Raman nor infrared": "2A1u + A2g"}}, "structure": {"cell": {"a": 5.903, "c": 14.512}, "sites": [["Zn", "6c", 0, 0, 0.3755], ["Fe", "3a", 0, 0, 0], ["Cr", "9d", 0.5, 0, 0.5], ["O", "6c", 0, 0, 0.239], ["O", "18h", 0.1529, 0.8471, 0.0883]], "relaxed_in": "r²SCAN+U (U = 2.5 eV on Fe and 1 eV on Cr)", "starting_structure": "a calculated one from the Materials Project"}, "ground_state": {"method": "r²SCAN+U", "program": "dft", "energy_above_hull_meV_per_atom": 1, "magnetic_order": "antiferromagnetic"}, "notes_on_the_results": {"notes": ["The lines' areas aren't calculated. The DFT code gives a magnet's only in a GGA, and in PBEsol without a U this one has no gap, or almost none.", "A separate calculation of its harmonic spectrum, by frozen waves, found no imaginary mode at its own wavevectors.", "The remaining notes are on the crystal's structure and ground state.", "In its magnetic order, a distortion strains the crystal by up to 0.2% and shifts atoms by up to 0.01 Å, which is averaged out in the structure that is given."]}, "run_times": {"this_property": ["r²SCAN+U finite-difference Γ-point phonons with their ground state (28 atoms, 60 k-points, spin-polarised): 14 min on 16 vCPUs (AMD EPYC).", "PBEsol single point (28 atoms, 36 k-points, spin-polarised): 14 s on 4 vCPUs (AMD EPYC).", "Together these used 3.6 vCPU-hours."]}}